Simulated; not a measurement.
{"formula": "Sb2Te3", "space_group": "R-3m", "property": "point defect", "of": {"defect": "interstitial Ti"}, "method": {"name": "HSE06 supercell at one k-point, with the atoms relaxed from where r²SCAN+rVV10 left them after a search in PBEsol, and corrected for its size, with r²SCAN+rVV10's changes of energy in a larger supercell of 95 atoms", "program": "VASP 6.6.1, with our DFT code for the band gap and the permittivities, and pydefect 0.10.1 for the correction", "known_error": "Twelve levels of V to Ni in five semiconductors, none an oxide or halide, lay 0.2 eV too near the valence band on average and up to 0.75; those tests had no larger supercell and no relaxation in the hybrid. This method failed a later check on impurities in Ge, which was that check's only host with a gap under 1 eV. It missed 9 of 19 measured levels, and we allowed at most a fifth. With each missed one put at a band edge, it was off by 31% of the gap on average, and a guess of mid-gap by 24%. That leaves out 11 more, which it hadn't settled or hadn't been run for."}, "notes": ["Each charge's spin was chosen at a k-point that splits degenerate levels, and in PBEsol unless another came close there, so a higher one may be the true one. Only its likeliest places were calculated, so a lower one may have been missed. Only the nearest neighbours are listed, so longer bonds may be left out.", "The remaining notes are on the crystal's structure and ground state.", "The ground state's two gaps alone don't show whether spin–orbit coupling has inverted the bands.", "Without spin–orbit coupling, a narrow gap in r²SCAN+rVV10 of a compound of Sb, Te, Hg or Tl can be too wide as well as too narrow.", "With spin–orbit coupling a gap in r²SCAN+rVV10 is usually too narrow, unless the bands are inverted, so it needn't be nearer the real one than the gap without."], "caution": "Some of these results are doubtful; see the notes after them.", "values": {"host_band_gap_eV": 0.45, "stable_charges": null, "transition_levels": [{"charges": "+3/+2", "above_valence_band_eV": 0.25, "below_conduction_band_eV": 0.2}, {"charges": "+2/+1", "above_valence_band_eV": null, "below_conduction_band_eV": null}, {"charges": "+1/0", "above_valence_band_eV": null, "below_conduction_band_eV": null}], "capture_of_a_carrier": {"charge_before": 2, "captures": "hole", "zero_phonon_line_eV": 0.25, "relaxation_energy_eV": 0.26, "mean_phonon_energy_meV": 13, "huang_rhys_factor": 21.1, "classical_barrier_to_nonradiative_capture_eV": 0.0, "emission_peak_if_radiative_eV": null, "emission_width_at_300_K_eV": null}}, "structure": {"cell": {"a": 4.284, "c": 30.999}, "sites": [["Sb", "6c", 0, 0, 0.3971], ["Te", "3a", 0, 0, 0], ["Te", "6c", 0, 0, 0.2148]], "relaxed_in": "r²SCAN+rVV10", "starting_structure": "a measured one from the Crystallography Open Database"}, "ground_state": {"method": "r²SCAN+rVV10", "program": "our DFT code", "energy_above_hull_meV_per_atom": 0, "magnetic_order": "none"}, "notes_on_the_results": {"notes": ["Charges from +4 to 0 were calculated, in a supercell of 50 atoms whose images lie 11.3 Å apart. There, at one mean-value k-point, away from Γ, VASP relaxed 22 defect structures with PBEsol, and then, with r²SCAN+rVV10, the best at each charge that the defect held. A relaxation stops, often at its first step in the second functional, once it is predicted to gain under 4 meV more in the first or 8 meV in the second, and that gain is counted. One that runs out of steps may have up to 50 meV left. The size correction (after Kumagai and Oba) uses a static permittivity of 26 to over 200 by axis, from our DFT code's perturbation theory with r²SCAN. That functional gives this crystal a direct gap of only 0.31 eV, so the permittivity is a rough one, from a coarse k-mesh that avoids the points of high symmetry.", "VASP then relaxed the perfect cell and five of the defect's structures in HSE06, on the same lattice but without dispersion forces. The perfect cell's atoms moved by up to 0.06 Å, which gained 0.09 eV, and the defect's structures were given the same moves beforehand. The valence-band top is the perfect cell's highest level, moved by r²SCAN's step from its k-point to the true top. The gap of 0.45 eV is HSE06's by our DFT code on r²SCAN's structure, plus the 0.01 eV by which relaxing widened it at the cell's k-point. These values leave out spin–orbit coupling, which narrows the ground state's gap by 0.20 eV.", "With r²SCAN+rVV10, VASP also relaxed the states that are stable or nearly so in a larger supercell, of 95 atoms whose images lie 14.9 Å apart, and corrected them likewise. That changed their energies by +0.08 eV at +4, −0.17 eV at +3, −0.04 eV at +2, +0.09 eV at +1 and +0.22 eV at 0. HSE06 wasn't run in that cell, and its energies at those charges are given the same changes. A still larger cell might move a level by up to as much again, either way.", "As the Fermi level rises through the gap, the defect's charge seems to go from +3 to +2, then +1, then 0. (+3/+2) lies 0.25 eV above the valence-band top and 0.20 eV below the conduction-band bottom. (+2/+1) isn't settled: at a charge of +1, a further electron may well be held like the one before it, but this method can't show by how much. (+1/0) isn't settled: at a charge of +1, a further electron may well be held like the one before it, but this method can't show by how much. It isn't known whether the defect can turn negative.", "Counting from the valence-band top, the study from r²SCAN+rVV10's energies, in HSE06's gap of 0.44 eV on r²SCAN's structure, has (+3/+2) at 0.12 eV; (+2/+1) at 0.41 eV; (+1/0) not settled.", "At a charge of +3, with one unpaired electron and 85% of the atoms' spin on one Ti, it has 6 Te at 2.77 to 3.01 Å and 1 Sb at 3.37 Å. At a charge of +2, with two unpaired electrons and 90% of the atoms' spin on one Ti, it has 6 Te at 2.89 to 2.96 Å and 2 Sb at 3.21 to 3.43 Å.", "At a charge of +4 it can rearrange, but the best such structure that was found misses being stable by 0.34 eV where it comes nearest: it has 4 Te at 2.67 to 2.73 Å and 4 Sb at 2.96 to 3.16 Å.", "The defect's own relaxation in HSE06 gained 0.02 eV at +4, 0.14 eV at +3, 0.05 eV at +2, 0.08 eV at +1 and 0.09 eV at 0.", "At a charge of +2 the defect can capture a hole from the valence-band top, which frees 0.25 eV. The atoms then move, by 5.3 amu^½ Å in mass-weighted distance, and give 0.26 eV to phonons, which is more than that, so it gives off no light. Of that relaxation, 0.13 eV is the correction for the cell's size, mostly for the ions' polarisation beyond it. The motion and its forces are only those within the cell. By the forces that set off that motion, the phonons' mean energy is 13 meV, and so the Huang–Rhys factor is 21. The two states' parabolas cross 0.00 eV up, which is the classical barrier to capture without light. Any error in HSE06's gap passes into these energies. Stiff modes rule the phonons' mean energy, so the Huang–Rhys factor is a lower bound. This isn't the light of a transition within Ti's own d or f shells, which wasn't calculated. In our one test, HSE06 put the emission of C in GaN 0.6 eV too low.", "Where Ti has a partly filled d or f shell, its levels are less sure, since its starting structures and spins come from semilocal functionals, and a hybrid too can misplace such a shell. That near the valence-band top, and at so high a charge, (+3/+2) may not lie in the gap at all, given the error of the correction for the cell's size. Not every starting structure settled in the search for a distortion that traps an electron at a charge of +4, so a lower state at a charge of +3 may have been missed.", "These further numbers aren't settled. By HSE06's own states, at +4, +3, +2, +1 and 0, (+2/+1) lies 0.11 eV inside the conduction band, and (+1/0) lies 0.45 eV inside the conduction band. The energy of so spread an electron depends on the cell. At its one k-point, the perfect crystal's lowest empty level lies 0.14 eV above the conduction-band bottom, and the electron gains up to 0.08 eV by exchange with itself.", "In r²SCAN another spin lay about as low at a charge of +2 and +1. The hybrid may not have been run with that spin, so such a charge may be more stable than it seems here.", "This defect has no settled list of stable charges in HSE06 or DD-RSH-CAM, so the functionals aren't compared on those, or on whether it has donor or acceptor levels. The one level that can be compared is (+3/+2): r²SCAN+rVV10, HSE06 and DD-RSH-CAM put it 28%, 56% and 37% of the way up their gaps, and differ by 28% of the gap. Levels that aren't settled in r²SCAN+rVV10, HSE06 or DD-RSH-CAM are left out of this comparison, and the functionals may differ more on those. These results aren't independent: each hybrid starts from r²SCAN+rVV10's structures and spins and tries no other charge, and r²SCAN+rVV10 takes HSE06's band edges.", "The remaining notes are on the crystal's structure and ground state.", "Learned potentials relaxed some other structures of this formula and put them higher, and DFT didn't calculate them, so one may still be lower."]}, "run_times": {"this_property": ["Our DFT code, r²SCAN single point, 2 runs (5 atoms): 3 s (64 k-points) and 5 s (338 k-points) on 4 vCPUs (AMD EPYC 9R45).", "Our DFT code, r²SCAN single point with band energies (5 atoms, 169 k-points, bands at 88 k-points): 3 s on 16 vCPUs (Intel Xeon).", "Our DFT code, r²SCAN single point with band energies, 4 runs (5 atoms): from 3 s (121 k-points, bands at 4 k-points) to 5 s (169 k-points, bands at 23 k-points) on 4 vCPUs, summing to 16 s.", "Our DFT code, HSE06 single point with band energies (5 atoms, 100 k-points, bands at 8 k-points): 64 s on 16 vCPUs (AMD EPYC).", "Our DFT code, r²SCAN DFPT permittivity and Born charges with their ground state (5 atoms, 50 k-points): 73 s on 4 vCPUs (AMD EPYC).", "Our DFT code, r²SCAN DFPT Γ-point phonons with their ground state (5 atoms, 50 k-points): 2.5 min on 4 vCPUs (AMD EPYC).", "pydefect, finite-size charge corrections, 33 runs: 2 to 5 s each on 4 vCPUs, summing to 84 s.", "Its runs, timed or not, include those on the perfect crystal, and the semilocal search for the defect's structures."]}}